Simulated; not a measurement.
{"material": "amorphous Si₅₃H₂₆N₁₁C₁₀ at 2.254 g/cm³", "nominal_atomic_percent": {"C": 10.0, "H": 26.0, "N": 11.0, "Si": 53.0}, "how_its_cells_were_made": "Learned potentials (NEPs) cooled 6 melts of about 120 atoms (starting temperature 3100 to 3600 K) at 6.7 to 31 K/ps, at the stated density. Of several coolings of each, the amorphous one of lowest energy was annealed by the learned potential PET-MAD. The amorphous ones were 5 from NEP89 and 1 from the NEP fitted to PBEsol. VASP, in r²SCAN+rVV10 without spin, then relaxed each glass's atoms at 0 K. Springs hindered gas molecules from forming while it was hot. The density is an input. So fast a quench leaves far more dangling bonds than a real film has, and the composition may really crystallise or unmix.", "caution": "Some of these results are doubtful; see the notes after them.", "cell": "Number 2 of 6. One cell's values scatter about the glass's.", "atoms_in_the_cell": {"C": 12, "H": 32, "N": 14, "Si": 65}, "structure": {"method": "A learned potential's quench, last relaxed in r²SCAN+rVV10 by our DFT code.", "cubic_cell_side_angstrom": 11.743, "positions_angstrom": {"C": [[2.23, 3.54, 4.84], [4.62, 2.89, 1.9], [3.21, 1.16, 7.16], [11.22, 1.62, 7.1], [5.58, 1.05, 4.08], [3.73, 3.86, 4.69], [2.62, 4.89, 7.73], [5.97, 1.85, 9.09], [8.31, 5.72, 5.82], [4.59, 1.24, 6.51], [9.86, 2.09, 7.64], [4.54, 0.57, 5.12]], "H": [[3.06, 0.24, 7.72], [4.87, 2.29, 6.4], [4.15, 3.88, 5.7], [0.0, 2.42, 6.58], [0.13, 1.38, 7.95], [3.03, 0.69, 2.58], [3.54, 0.8, 4.71], [3.04, 1.99, 7.84], [1.75, 4.37, 5.37], [1.93, 5.1, 8.56], [1.53, 0.97, 9.12], [6.01, 2.84, 8.65], [3.2, 10.09, 5.86], [7.45, 6.03, 5.2], [6.88, 1.72, 9.69], [2.41, 1.18, 6.41], [11.04, 4.04, 6.59], [9.92, 3.11, 8.01], [2.51, 3.85, 7.46], [4.17, 3.84, 1.62], [11.41, 1.49, 9.55], [3.93, 2.1, 1.62], [2.53, 7.61, 6.55], [5.53, 2.77, 1.3], [3.28, 10.28, 8.05], [2.31, 5.52, 6.89], [9.18, 5.43, 3.06], [4.41, 8.56, 0.79], [9.6, 1.47, 8.51], [11.3, 6.14, 8.93], [2.09, 2.68, 5.5], [0.7, 11.14, 6.25]], "N": [[7.42, 0.52, 6.87], [5.66, 10.82, 8.47], [9.0, 4.64, 5.07], [8.54, 1.9, 4.74], [7.27, 3.27, 6.51], [9.89, 10.9, 6.81], [8.06, 10.74, 4.68], [6.46, 3.98, 3.84], [11.14, 3.18, 4.05], [10.87, 0.37, 4.41], [7.49, 0.5, 2.42], [7.49, 9.46, 7.05], [4.99, 8.1, 7.3], [5.64, 5.48, 7.18]], "Si": [[9.34, 7.37, 5.76], [7.27, 4.85, 7.26], [1.56, 9.3, 0.78], [0.26, 7.55, 3.25], [6.41, 10.43, 10.03], [6.43, 7.8, 4.1], [8.24, 10.82, 6.38], [2.95, 10.62, 11.16], [9.54, 8.15, 10.69], [1.27, 2.06, 0.31], [5.11, 9.58, 3.28], [1.27, 7.11, 11.5], [2.49, 6.7, 2.7], [11.59, 7.41, 9.68], [4.27, 7.66, 8.86], [10.18, 10.04, 8.32], [5.07, 2.89, 3.69], [1.29, 9.38, 4.31], [9.93, 4.05, 10.91], [11.47, 6.62, 5.26], [7.73, 3.53, 4.85], [9.94, 0.08, 0.1], [11.0, 1.92, 10.89], [6.15, 5.62, 3.1], [10.05, 8.62, 2.43], [2.39, 0.96, 10.32], [5.41, 5.98, 0.87], [5.77, 9.64, 7.18], [1.6, 1.08, 2.43], [1.16, 8.15, 6.31], [4.54, 1.82, 10.35], [1.3, 4.2, 1.29], [8.21, 5.42, 1.93], [7.42, 0.52, 4.14], [11.22, 10.32, 1.38], [4.32, 5.34, 8.41], [10.71, 4.44, 5.2], [8.32, 1.94, 6.63], [7.89, 7.16, 9.46], [2.92, 8.98, 2.74], [11.29, 5.59, 0.49], [3.01, 5.63, 0.46], [5.8, 11.72, 2.34], [10.1, 1.79, 3.76], [5.9, 8.23, 0.91], [5.89, 0.62, 7.73], [0.24, 11.23, 3.37], [4.56, 10.46, 5.36], [11.15, 0.09, 6.1], [6.52, 4.46, 11.19], [1.09, 3.15, 3.4], [2.75, 9.46, 9.15], [5.09, 11.64, 11.72], [9.46, 7.03, 0.93], [8.44, 9.04, 4.13], [4.33, 4.17, 10.48], [8.89, 10.44, 10.29], [6.01, 8.16, 10.34], [5.28, 6.88, 6.08], [3.95, 5.74, 4.28], [8.25, 3.44, 0.72], [8.1, 4.88, 9.5], [0.58, 9.12, 8.35], [8.68, 8.35, 7.7], [8.82, 1.33, 1.7]]}}, "density": {"method": "It's an input.", "g_per_cm3": 2.25}, "pressure": {"method": "The static pressure at that density, in r²SCAN+rVV10 by our DFT code.", "known_error": "It was within 1.5 GPa of VASP's in 19 films. It depends on the quench, and isn't a prediction of a deposited film's stress.", "gpa": 2.0}, "thermal_conductivity": {"method": "Calculated by the harmonic theory of Allen and Feldman, in r²SCAN+rVV10 without spin, by our plane-wave PAW DFT code. That relaxed the cell's atoms again at its volume, to 0.003 eV/Å, and found its force constants by perturbation theory, at 500 eV and the k-point (¼, ¼, ¼). They were interpolated to 4×4×4 wavevectors. The long-ranged forces of the Born charges are left out in this cell, where the filled and empty levels at that k-point, which may be a defect's, lie within 0.5 eV, and the levels there are smeared by 0.05 eV. A mode's diffusivity sums its couplings to the others by the heat flux, and we gave that sum's delta function a Gaussian's standard deviation of 1.3 meV, which is four spacings of the lower half of the modes. The modes have Bose–Einstein statistics, and the structure is frozen at every temperature. Anharmonicity, the long free paths of sound waves, any electrons' heat and a film's interfaces are left out.", "known_error": "It failed its check, and can read far too low. For 17 films of silicon nitride, silicon and carbon at room temperature, it gave a median 0.7 of the measured value, and 0.4 to 1.0 for eight in ten. It told them apart no better than one constant does. Hydrogenated silicon came out at a third of the measured value, and a bulk diamond-like carbon at under a tenth. Three carbon films read 0.8 to 1.5 at room temperature, and 0.4 to 0.9 at 100 K.", "at_300_k_w_per_m_k": 0.659, "along_x_y_and_z_at_300_k_w_per_m_k": [0.608, 0.727, 0.641], "by_temperature_w_per_m_k": {"100 K": 0.368, "150 K": 0.498, "200 K": 0.577, "250 K": 0.627, "300 K": 0.659, "400 K": 0.696, "500 K": 0.715, "600 K": 0.726}}, "notes_on_the_results": {"caution": ["Some or all of this glass's cells have partly unmixed, into domains about as wide as a cell. So the values can depend on the cell's size, and needn't be a uniform glass's."]}, "run_times": ["r²SCAN+rVV10 relaxation, perturbation theory and Allen–Feldman sums in our DFT code (123 atoms): 1,359 s on 16 vCPUs (AMD EPYC)."]}